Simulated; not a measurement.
{"property": "adsorption energy", "adsorbate": "RuCp2", "adsorbate_name": "bis(cyclopentadienyl)ruthenium", "adsorbate_formula": "C10H10Ru", "surface": "bare Pd(111)", "series": ["Adsorption of compounds of Ru on bare Pd(111), changing the ligands", "Adsorption of the compounds MCp2 on bare Pd(111), changing the central atom M", "Adsorption of RuCp2 on the close-packed faces of bare metals, changing the metal"], "definition": "The energy of the slab with one adsorbate, less those of the relaxed clean slab and the free adsorbate, so that a negative one means binding. It has no zero-point, thermal or spin–orbit term.", "method": "Plane-wave PAW DFT, with a dipole correction and Gaussian smearing of 0.2 eV, extrapolated to none. r²SCAN+rVV10 relaxed the slabs at a cutoff of 570 eV with a shifted 2×2 mesh, and their energies are single points with a shifted 3×3 mesh. rev-vdW-DF2 and vdW-DF2 each relaxed the lowest structure and its references again, with no search of its own (so a looser form may be lower in it) and with the slab scaled to its own lattice, at 510 eV (570 for vdW-DF2). The free adsorbate is in a box, at Γ with 0.01 eV of smearing, relaxed from a conformer that the learned potential OrbMol chose. The DFT code's cutoffs are the middle of a smooth edge, and its single points have its search for lower electronic states. The slab's runs have no spin, though r²SCAN+rVV10 would lower the clean one's free energy at this smearing by 0.43 eV by making it magnetic, which is probably an artefact.", "slab": "The slab was cut from the bulk crystal, with 4 atomic layers. The lowest 2 are held at the bulk's places. Its cell has 64 Pd, and one adsorbate on one side, which is 0.95 per nm².", "search": "The learned potential PET-MAD with D3 and another learned potential proposed poses from 240 starts and 48 further moves. DFT took a few steps in 14 trials, and went on to relax 3. The search was for the whole molecule, and didn't look for its reactions, whose products may lie much lower. A further search with PET-MAD, from 80 more starts, let the molecule's ligands slip on its metal, and DFT's trials include its best whole poses. Starts were put in contact, so a barrier may lie between the gas and a structure here.", "known_errors": "Against 16 measured energies of NH₃ and small organic molecules on Cu, Ag, Au and Pt, r²SCAN+rVV10 failed our check. It missed them by 0.22 eV on average (31% of their mean), always binding too strongly, and changes between like cases by 0.22 eV (42%). The other methods' errors in the energies were 11% in rev-vdW-DF2, 34% in vdW-DF2 and 55% in RPBE (4 cases). None of those adsorbates had Ru. Against the RPA on its own structures, on Cu, Ru, Mo and TiN, r²SCAN+rVV10 bound molecules more strongly by 0.42 eV on average (44%, in 38 cases), and atoms and radicals by 0.45 eV (12%, in 17). rev-vdW-DF2 did so by 21% and 13%. In 70 random cases, two searches that were at least as thorough as this one differed by over 0.05 eV in five (by up to 1.2 eV, or about 50%), and in a sixth only one of them found a minimum with the molecule whole. So a lower structure is missed in a few per cent or more. In 25 cases, 1.3 to 2 times the area moved the energy by 0.02 eV on average (1%), and 0.19 at most. On ten metallic faces two more held layers moved CO's and O's energies by 0.06 eV on average (2%), and by 0.13 at most.", "notes": ["A ligand has slipped or loosened, so that 6 of the molecule's 10 Ru–C bonds are still near a normal length."], "doubts": ["Some of these results are doubtful; see the notes after them."], "adsorption_energy_eV": {"r²SCAN+rVV10": -1.74, "rev-vdW-DF2": -1.35, "vdW-DF2": -0.29}, "agreement": "The 3 functionals agree on the sign. They span 1.45 eV, or 83% of r²SCAN+rVV10's value.", "in_r²SCAN+rVV10": {"geometry": {"about": "A bond here is a distance within 0.4 Å of the sum of two covalent radii, or 0.3 Å with H.", "binding": "Its Ru is bonded to 4 Pd of the surface; 4 of its C are each bonded to 1 Pd of the surface. Within the adsorbate 4 Ru–C bonds opened.", "bonds_to_the_surface": {"adsorbate Ru (which had bonds to 10 C) to surface Pd": {"ang": [2.46, 2.59, 2.9, 3.16], "bond_index_ICOBI": [0.45, 0.34, 0.21, 0.13]}, "adsorbate C (which had bonds to 2 C, 1 H and 1 Ru) to surface Pd": {"ang": [2.09, 2.1, 2.22, 2.22], "bond_index_ICOBI": [0.46, 0.5, 0.35, 0.28]}}, "height_of_its_lowest_C_over_the_outermost_Pd_ang": 1.99, "its_most_changed_bonds_free_and_adsorbed_ang": {"Ru–C": [[2.177, 4.379], [2.178, 4.348], [2.178, 3.184], [2.177, 3.165]], "C–C": [[1.429, 1.496], [1.429, 1.495], [1.429, 1.471], [1.429, 1.462]], "C–H": [[1.079, 1.098], [1.079, 1.092], [1.079, 1.089], [1.079, 1.087]]}, "largest_move_in_the_slab_but_for_H_ang": {"Pd": 0.2}, "shortest_distance_to_its_periodic_images_ang": 2.73}, "parts_of_the_energy_eV": {"straining_the_slab": 0.2, "straining_the_adsorbate": 5.6, "between_its_periodic_images_without_the_slab": -0.03, "joining_the_two_in_those_shapes": -7.51}, "rVV10's_term_within_the_whole_eV": -1.09, "bader_charges_e": {"net_on_the_adsorbate's_atoms": 0.27, "at_its_closest_bonds_before_and_after": {"adsorbate C (which had bonds to 2 C, 1 H and 1 Ru)": [-0.11, -0.07], "adsorbate Ru (which had bonds to 10 C)": [0.67, 0.61], "surface Pd": [-0.03, -0.08]}}, "dipole_of_the_free_adsorbate_debye": 0.0, "work_function_clean_and_covered_eV": [5.33, 3.83], "d_band_centre_of_the_clean_site_from_the_fermi_level_eV": {"Pd": -1.82}, "other_relaxed_structures": [{"binding": "2 of its C are each bonded to 1 Pd of the surface.", "closest_bonds": ["adsorbate C (which had bonds to 2 C, 1 H and 1 Ru) to surface Pd, 2.48 Å", "adsorbate C (which had bonds to 2 C, 1 H and 1 Ru) to surface Pd, 2.51 Å"], "energy_from_the_same_zero_eV": -1.27}, {"binding": "Its H is near enough to the surface's Pd for a long or partial bond.", "closest_bonds": ["adsorbate H (which had bonds to 1 C) to surface Pd, 2.31 Å"], "energy_from_the_same_zero_eV": -0.94}], "structure": {"about": "In Å, from the slab's nearest atom, with z along the outward normal.", "cell_ang": [[11.004, 0.0, 0.0], [-5.502, 9.529, 0.0], [0.0, 0.0, 28.0]], "adsorbate": ["Ru 1.16 -4.95 1.97", "C 1.02 -1.79 2.12", "C 0.31 -3.03 2.58", "C -1.12 -2.75 2.27", "C -1.29 -1.36 2.06", "C 0.02 -0.72 1.97", "H 1.99 -1.54 2.54", "H 0.44 -3.12 3.66", "H -1.92 -3.40 2.62", "H -2.21 -0.81 2.24", "H 0.20 0.27 2.39", "C 0.58 -5.57 3.97", "C 1.96 -5.17 3.99", "C 2.67 -6.05 3.13", "C 1.76 -7.04 2.63", "C 0.45 -6.69 3.11", "H -0.23 -5.09 4.50", "H 2.38 -4.34 4.54", "H 3.73 -6.01 2.90", "H 2.02 -7.93 2.07", "H -0.46 -7.22 2.88"], "nearest_atoms_of_the_slab": ["Pd 0.00 0.00 0.00", "Pd 1.39 -2.39 0.14", "Pd -1.45 -2.40 0.11", "Pd 1.35 -7.08 0.01", "Pd -0.12 -4.76 -0.12", "Pd -2.81 0.05 -0.06", "Pd 2.78 -4.73 -0.04", "Pd -1.43 -7.14 -0.04", "Pd 4.12 -7.12 -0.07", "Pd 2.75 0.03 -0.06", "Pd -2.82 -4.76 -0.05", "Pd -0.03 -9.50 -0.05", "Pd -4.18 -2.35 -0.05", "Pd 4.12 -2.35 -0.04", "Pd 1.35 2.40 -0.06", "Pd 5.48 -4.74 -0.04"]}}, "as_the_other_functionals_relaxed_it": {"rev-vdW-DF2": {"lattice_longer_by_percent": 0.6, "bond_from_its_Ru_to_Pd_ang": 2.48}, "vdW-DF2": {"lattice_longer_by_percent": 5.1, "binding": "Its Ru is bonded to 3 Pd of the surface; 4 of its C are each bonded to 1 Pd of the surface. Within the adsorbate 4 Ru–C bonds opened.", "bond_from_its_Ru_to_Pd_ang": 2.62}}, "orbital_levels_from_the_vacuum_eV": {"about": "An empty level within 1.2 eV of the vacuum is left out.", "r²SCAN+rVV10": {"free_adsorbate": {"highest_filled": -4.82}}}, "notes_on_the_results": {"doubts": ["It counts as whole, but has 4 Ru–C bonds stretched by over 18%, and so has gone part of the way to a reaction."]}, "runs_below": "They are those on the slab with its adsorbate, and any that ran out of memory. The references' had like inputs, and are left out with their warnings. The first steps were stopped after six on purpose, which the DFT code can call a failure.", "run_times": ["relaxations with a learned potential, and not DFT (85 atoms): 24 s on one shared H100.", "search for poses with the learned potential PET-MAD-S 1.6.0 and D3, 2 runs (85 atoms): 1,084 to 1,478 s each on 16 vCPUs (AMD EPYC).", "r²SCAN+rVV10 first steps from several poses in the DFT code, 4 runs (85 atoms): 662 to 2,912 s each on 8 vCPUs (AMD EPYC, Intel Xeon).", "r²SCAN+rVV10 relaxation, 4 runs (85 atoms): 90 to 934 s each on 8 vCPUs (AMD EPYC, Intel Xeon).", "run in the DFT code that needed more memory: 888 s on 8 vCPUs (Intel Xeon).", "r²SCAN+rVV10 single point (85 atoms): 570 s on 16 vCPUs (AMD EPYC).", "r²SCAN+rVV10 single point, 2 runs (85 atoms): 846 to 951 s each on 8 vCPUs (Intel Xeon).", "rev-vdW-DF2 relaxation (85 atoms): 581 s on 8 vCPUs (AMD EPYC).", "rev-vdW-DF2 single point (85 atoms): 181 s on 8 vCPUs (AMD EPYC).", "vdW-DF2 relaxation (85 atoms): 884 s on 8 vCPUs (AMD EPYC).", "vdW-DF2 single point (85 atoms): 109 s on 16 vCPUs (AMD EPYC)."]}